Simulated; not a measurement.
{"formula": "WO2", "space_group": "P2_1/c", "property": "relaxed structure and ground state", "method": {"name": "PBE+D3", "program": "dft", "in_general": "The crystal is relaxed with density functional theory in a plane-wave PAW code, using PBE+D3, with spin. That is PBE, a GGA functional, with the D3(BJ) correction for dispersion forces. DFT starts from a learned potential's guess (PET-MAD or PET-OMat) where that lies near the starting structure, and from the starting structure too where the guess goes far. A few collinear magnetic orders are tried wherever a moment survives, and the relaxation keeps the starting symmetry unless such an order lowers it. All this is at 0 K, for perfectly ordered crystals, without zero-point energy, spin–orbit coupling or a Hubbard U."}, "values": {"volume_Å3_per_atom": 11.19, "density_g_per_cm3": 10.68, "formation_energy_eV_per_atom": -1.919, "band_gap_eV": 0.0, "magnetic_order": "none"}, "structure": {"cell": {"a": 5.587, "b": 4.92, "c": 5.683, "beta": 120.76}, "sites": [["W", "4e", 0.2303, 0.0063, 0.2165], ["O", "4e", 0.113, 0.7208, 0.3789], ["O", "4e", 0.3909, 0.1994, 0.5934]], "relaxed_in": "PBE+D3", "starting_structure": "a guess that was made from an entry of the Crystallography Open Database, and that a learned potential may have relaxed", "before_relaxation": {"space_group": "P2_1/c", "cell": {"a": 5.564, "b": 4.899, "c": 5.664, "beta": 120.44}, "sites": [["W", "4e", 0.2309, 0.0088, 0.2162], ["O", "4e", 0.1138, 0.7212, 0.3793], ["O", "4e", 0.3901, 0.1981, 0.5916]]}}, "notes_on_the_results": {"notes": ["Relaxed WO₂: space group P2_1/c, 12 atoms in the primitive cell, 11.19 Å³ per atom, 10.68 g/cm³", "Neighbours: W has 6 O at 1.97 to 2.08 Å and 1 W at 2.49 Å [WO₆ octahedron, angles 84 to 103°]. O1 has 3 W (1 at 1.97, 1 at 2.01 and 1 at 2.02 Å). O2 has 3 W (1 at 2.01 and 2 at 2.08 Å).", "Formation energy: −1.919 eV per atom, from bcc W (space group Im-3m) and O₂ molecules.", "Magnetism: no moments. No lower state came from starting with parallel or opposed spins.", "Band gap (PBE+D3): none, so it is a metal. Its electrons could fill whole bands, but these overlap the next by at least 0.89 eV. The density of states at the Fermi level, averaged over about 0.1 eV, is 0.15 per eV per atom."]}, "run_times": {"this_calculation": ["The learned potential PET-MAD, first guess at the structure, which DFT may not use (12 atoms): 10 s on 4 vCPUs (Intel Xeon).", "PBE+D3 single point, 10 runs: from 5 s (12 atoms, 64 k-points, spin-polarised) to 12 s (12 atoms, 120 k-points, spin-polarised, light settings) on 4 vCPUs (AMD EPYC), summing to 79 s.", "PBE+D3 single point, 2 runs: 8 s (24 atoms, 72 k-points, spin-polarised, light settings) and 11 s (12 atoms, 672 k-points) on 16 vCPUs (Intel Xeon).", "PBE+D3 relaxation (12 atoms, 288 k-points, 8 steps): 14 s on 16 vCPUs (Intel Xeon).", "PBE+D3 single point with band energies (12 atoms, 320 k-points, bands at 442 k-points): 9 s on 16 vCPUs (AMD EPYC).", "s-dftd3, D3 dispersion energies at several volumes (12 atoms): 1 s on 4 vCPUs (Intel Xeon).", "Together these used 17 vCPU-minutes."]}}